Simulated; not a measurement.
{"material": "Mo3Si", "structure_type": "A15", "space_group": "Pm-3n (223)", "method": "Plane-wave PAW DFT, on a perfect, fully ordered crystal. r²SCAN, PBEsol and RPBE each relaxed it at 0 K within its space group, and searched its primitive cell for a lower electronic or magnetic state. Each keeps its own lattice. The main method is r²SCAN, whose lattice and moments any further method takes, with no such search. Spin–orbit coupling is left out unless it's named. Each film or square line is a flawless single crystal at 295 K, with the bulk's bands, and with walls that are assumed to scatter every electron diffusely. Grain boundaries, liners, surface states and confinement are left out, so the narrowest widths only show that model's limit. It's solved in the relaxation-time approximation, in which each state takes the transport time of the nearest patch of the Fermi surface in the bulk's full Boltzmann solution for scattering by phonons. A mean is over 192 evenly spread orientations, as for long grains in series.", "lab_check": "This model passed its lab check on elemental metals' films. With diffuse faces the main method differed from 16 measured rises in resistivity of thin single-crystal films, of 6 elemental metals and nearly all from one laboratory, by 39% on average (12 too low), where our limit for passing is 50%, and gave about half of the one magnet's. It differed from 12 less certain values by a factor of 1.5 on average. An earlier study of this model missed a stricter limit on more films. Lines are unchecked. No compound has a firm check.", "conventional_cell_by_method": {"r²SCAN": {"a_A": 4.8839}, "PBEsol": {"a_A": 4.8609}, "RPBE": {"a_A": 4.9274}}, "primitive_cell_in_r²SCAN": {"vectors_A": [[4.8839, 0.0, 0.0], [0.0, 4.8839, 0.0], [0.0, 0.0, 4.8839]], "fractional_sites": [["Si", 0.5, 0.5, 0.5], ["Si", 0.0, 0.0, 0.0], ["Mo", 0.0, 0.5, 0.25], ["Mo", 0.0, 0.5, 0.75], ["Mo", 0.5, 0.75, 0.0], ["Mo", 0.5, 0.25, 0.0], ["Mo", 0.75, 0.0, 0.5], ["Mo", 0.25, 0.0, 0.5]]}, "largest_difference_from_a_fuller_solution_on_the_Cartesian_axes_at_5_to_20_nm_percent": {"r²SCAN": 0.2, "PBEsol": 0.2, "RPBE": 0.2, "r²SCAN with spin–orbit coupling": 0.2}, "widths_nm": [2, 3, 4, 5, 7, 10, 15, 20, 30, 50], "mean_resistivity_uohm_cm": {"r²SCAN": {"bulk": 13.0, "film": [34.0, 27.6, 24.2, 22.0, 19.5, 17.5, 15.9, 15.1, 14.4, 13.8], "line": [59.0, 43.8, 36.0, 31.4, 26.0, 21.9, 18.8, 17.2, 15.7, 14.6]}, "PBEsol": {"bulk": 12.5, "film": [33.5, 27.1, 23.7, 21.5, 19.0, 17.0, 15.4, 14.6, 13.9, 13.3], "line": [58.5, 43.3, 35.6, 30.9, 25.5, 21.4, 18.3, 16.7, 15.2, 14.1]}, "RPBE": {"bulk": 14.3, "film": [36.0, 29.4, 25.8, 23.6, 20.9, 18.9, 17.3, 16.5, 15.7, 15.1], "line": [61.4, 45.8, 37.9, 33.1, 27.6, 23.4, 20.2, 18.6, 17.1, 15.9]}, "r²SCAN with spin–orbit coupling": {"bulk": 13.2, "film": [34.5, 28.0, 24.5, 22.3, 19.8, 17.7, 16.2, 15.4, 14.6, 14.0], "line": [59.7, 44.3, 36.5, 31.8, 26.3, 22.2, 19.0, 17.5, 16.0, 14.8]}}, "least_and_most_of_the_orientations_tried_in_r²SCAN_uohm_cm": {"film": {"5 nm": [20.2, 23.2], "10 nm": [16.7, 18.0], "20 nm": [14.8, 15.3]}, "line": {"5 nm": [29.4, 33.5], "10 nm": [21.1, 22.9], "20 nm": [16.9, 17.6]}}, "by_top_face_in_r²SCAN_uohm_cm": {"(001), with the current along [100]": {"film": {"5 nm": 23.2, "10 nm": 18.0, "20 nm": 15.3}, "line": {"5 nm": 33.4, "10 nm": 22.9, "20 nm": 17.6}}, "(001), with the current at right angles to [100]": {"film": {"5 nm": 23.2, "10 nm": 18.0, "20 nm": 15.3}, "line": {"5 nm": 33.4, "10 nm": 22.9, "20 nm": 17.6}}, "(110), with the current along [001]": {"film": {"5 nm": 22.5, "10 nm": 17.8, "20 nm": 15.3}, "line": {"5 nm": 33.2, "10 nm": 22.8, "20 nm": 17.6}}, "(110), with the current at right angles to [001]": {"film": {"5 nm": 20.2, "10 nm": 16.7, "20 nm": 14.8}, "line": {"5 nm": 30.6, "10 nm": 21.6, "20 nm": 17.1}}, "(111), with the current along [10-1]": {"film": {"5 nm": 21.3, "10 nm": 17.2, "20 nm": 15.0}, "line": {"5 nm": 30.8, "10 nm": 21.7, "20 nm": 17.2}}, "(111), with the current at right angles to [10-1]": {"film": {"5 nm": 21.3, "10 nm": 17.2, "20 nm": 15.0}, "line": {"5 nm": 30.9, "10 nm": 21.7, "20 nm": 17.1}}}, "mean_resistivity_of_a_10_nm_line": {"range_across_methods_as_percent_of_their_mean": 8.8, "over_copper's_in_the_same_functional": {"r²SCAN": 2.7, "PBEsol": 2.67, "RPBE": 2.7, "r²SCAN with spin–orbit coupling": 2.74}}, "mean_resistivity_of_a_5_nm_line": {"range_across_methods_as_percent_of_their_mean": 6.8, "over_copper's_in_the_same_functional": {"r²SCAN": 2.16, "PBEsol": 2.15, "RPBE": 2.14, "r²SCAN with spin–orbit coupling": 2.19}}, "run_times": ["r²SCAN relaxation of the crystal, with a search for lower electronic states, in the DFT code (8 atoms): 31 s on 16 vCPUs (AMD EPYC).", "PBEsol relaxation of the crystal, with a search for lower electronic states, in the DFT code (8 atoms): 26 s on 32 vCPUs (AMD EPYC).", "RPBE relaxation of the crystal, with a search for lower electronic states, in the DFT code (8 atoms): 28 s on 32 vCPUs (AMD EPYC).", "r²SCAN phonons and phonon-limited resistivity, in the DFT code (8 atoms): 442 s on 32 vCPUs (AMD EPYC).", "PBEsol phonons and phonon-limited resistivity, in the DFT code (8 atoms): 291 s on 32 vCPUs (AMD EPYC).", "RPBE phonons and phonon-limited resistivity, in the DFT code (8 atoms): 351 s on 32 vCPUs (AMD EPYC).", "r²SCAN with spin–orbit coupling phonons and phonon-limited resistivity, in the DFT code (8 atoms): 1,828 s on 32 vCPUs (AMD EPYC)."]}